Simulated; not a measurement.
{"formula": "Tl2MnSnCl6", "space_group": "R-3", "property": "magnetic ground state among collinear orders", "method": {"name": "r²SCAN+U+rVV10 (U = 1.7 eV on Mn)", "program": "dft", "known_error": "On oxides and halides with a U in our tests, it told rightly whether a magnet has a net moment or is an antiferromagnet in 158 of 184, missed measured ordered moments by 0.3 μB on average, and gave an order to 10 of 11 that really have none. Its competing phases and elements may have used any of our builds. Put on one zero, their energies agreed within 0.13 meV per atom in nine of ten, but about one magnetic run in fifty ended in another state."}, "notes": ["The moments are spins alone, and a site's is that within a sphere whose radius is about 0.4 of its atom's shortest bond.", "The values with spin–orbit coupling rest on a further run, with no atom moved and the spins started along c. All the others leave it out.", "In our tests on five chlorides and bromides, the gap in r²SCAN with a U was up to 1.5 eV too narrow.", "With spin–orbit coupling a gap in r²SCAN+U+rVV10 is usually too narrow, so it needn't be nearer the real one than the gap without."], "caution": "Some of these results are doubtful; see the notes after them.", "structure": {"cell": {"a": 7.49, "c": 17.22}, "sites": [["Tl", "6c", 0, 0, 0.2401], ["Mn", "3a", 0, 0, 0], ["Sn", "3b", 0, 0, 0.5], ["Cl", "18f", 0.0263, 0.437, 0.7499]], "relaxed_in": "r²SCAN+U+rVV10 (U = 1.7 eV on Mn)", "starting_structure": "a calculated one from the Alexandria database"}, "values": {"magnetic_order": "antiferromagnetic", "kind_of_order_is_decided_in_this_method": true, "net_moment_μB_per_formula_unit": 0.0, "site_moments_μB": {"Mn": [4.46, -4.46]}, "with_spin_orbit": {"sizes_of_spin_moments_μB": {"Mn": 4.46}}, "without_it_on_the_same_k_points": {"sizes_of_spin_moments_μB": {"Mn": 4.46}}, "list_of_orders": [{"order": "the ground state's order (spins opposed in 1/3 of the Mn–Mn pairs at 7.19 Å)", "energy_meV_per_magnetic_atom": -9.3}, {"order": "spins opposed in all of the Mn–Mn pairs at 7.19 Å", "energy_meV_per_magnetic_atom": -8.9}, {"order": "spins opposed in 2/3 of the Mn–Mn pairs at 7.19 Å", "energy_meV_per_magnetic_atom": -1.1}, {"order": "parallel spins", "energy_meV_per_magnetic_atom": 0}]}, "ground_state": {"method": "r²SCAN+U+rVV10", "program": "dft", "energy_above_hull_meV_per_atom": 42}, "notes_on_the_results": {"notes": ["By their coarse meshes of k-points, the list's energies can be several meV off.", "Spins are opposed in 1/3 of the Mn–Mn pairs at 7.19 Å and in 2/3 at 7.49 Å. The spins form alternating (101) layers, 6.1 Å apart. With its spins parallel, the net moment is 5.00 μB per formula unit, which counts the spin outside the spheres too.", "This is the lowest state found from four collinear starts. The list's distances and energies, per Mn, are from rougher runs with fewer k-points, on the structure relaxed from parallel spins. With the full k-points, and relaxed only where that promised a gain, this state lies 4.2 meV per Mn below parallel spins. Relaxing this order promised next to no gain, so its structure is the one to which the parallel start relaxed."]}}